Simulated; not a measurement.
{"formula": "Tl2MgO4", "space_group": "Imma", "property": "spin–orbit splittings at the band edges", "method": {"name": "r²SCAN with spin–orbit coupling", "program": "dft", "known_error": "In our tests on 11 semiconductors with no atom heavier than tellurium, r²SCAN's split-off energies were typically 5% under the measured ones (in Carrier and Wei, arXiv:cond-mat/0403409), while its gaps are usually too narrow, and its spin splittings have had only one test against measurement (Sakano et al., arXiv:1205.3005)."}, "notes": ["The bands, and so the gap, were made self-consistent with spin–orbit coupling, with no atom moved.", "The crystal has an inversion, which with time reversal keeps every level twofold, so no band's spins are split.", "Coordinates of k are in the reciprocal axes of the conventional cell."], "caution": "The crystal's structure or ground state is in some doubt; see the notes after the results.", "values": {"r²SCAN_gap_without_the_coupling_eV": 0.16, "r²SCAN_gap_with_the_coupling_eV": 0.16, "valence_top_at": "near k = (0.1, 0.01, 0)", "conduction_bottom_at": "Γ", "valence_spin_splitting_meV": 0, "valence_spin_splitting_coefficient_α_eV_Å": 0, "conduction_spin_splitting_meV": 0, "conduction_spin_splitting_coefficient_α_eV_Å": 0}, "structure": {"cell": {"a": 6.416, "b": 6.56, "c": 9.126}, "sites": [["Tl", "4a", 0, 0, 0], ["Tl", "4e", 0, 0.25, 0.6328], ["Mg", "4c", 0.25, 0.25, 0.25], ["O", "8h", 0, 0.033, 0.2454], ["O", "8i", 0.2396, 0.25, 0.0199]], "relaxed_in": "r²SCAN", "starting_structure": "a calculated one from the Alexandria database"}, "ground_state": {"method": "r²SCAN", "program": "dft", "energy_above_hull_meV_per_atom": 33, "magnetic_order": "none"}, "notes_on_the_results": {"notes": ["Without the coupling, neither edge is a threefold level that lies clear of the other bands, so no split-off energy is given.", "The remaining notes are on the crystal's structure and ground state.", "Learned potentials relaxed some other structures of this formula and put them higher, and DFT didn't calculate them, so one may still be lower.", "In r²SCAN, a gap as narrow as this crystal's is often half the real one, or less."]}, "run_times": {"this_property": ["r²SCAN+SOC single point with band energies (14 atoms, 72 k-points, with a search for the band edges over many further k-points): 14 s on 16 vCPUs (Intel Xeon)."]}}